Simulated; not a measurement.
{"formula": "SiSe2", "space_group": "P2_1/c", "property": "Bader charges", "method": {"name": "r²SCAN+rVV10, with Bader's analysis of the density", "program": "our DFT code", "known_error": "In our tests on over 100 crystals, our DFT code's and VASP's mean charges of an element differed by 0.01 e in the median, and by about 0.3 e at most, in perchlorates, where our DFT code's match a calculation with all the electrons."}, "notes": ["A Bader charge is not an oxidation state: in a salt it's usually smaller, and in an alloy it also counts how the atoms share the space.", "Our own script averages the atoms' charges, and gives any maximum of the density on a bond between two like atoms of a non-metal or metalloid to those atoms.", "The remaining notes are on the crystal's structure and ground state.", "The gap in r²SCAN+rVV10 is typically 20 to 30% too narrow, by our tests."], "structure": {"cell": {"a": 6.303, "b": 16.983, "c": 6.173, "beta": 100.23}, "sites": [["Si", "4e", 0.1231, 0.0644, 0.1221], ["Si", "4e", 0.3649, 0.1951, 0.3578], ["Se", "4e", 0.0084, 0.0488, 0.7525], ["Se", "4e", -0.0024, 0.681, 0.2583], ["Se", "4e", 0.4929, 0.1918, 0.7288], ["Se", "4e", 0.4856, 0.0778, 0.2434]], "relaxed_in": "r²SCAN+rVV10", "starting_structure": "a calculated one from the Materials Cloud three-dimensional crystals database, as copied in the data set Massive Atomic Diversity"}, "values": {"mean_charges_e": {"Si": 2.22, "Se": -1.11}, "mean_basin_volumes_Å3": {"Si": 8.4, "Se": 36.4}}, "ground_state": {"method": "r²SCAN+rVV10", "program": "our DFT code", "energy_above_hull_meV_per_atom": 0, "magnetic_order": "none"}, "run_times": {"this_property": ["Our DFT code, r²SCAN+rVV10 single point with Bader charges (24 atoms, 64 k-points): 47 s on 16 vCPUs (Intel Xeon)."]}}